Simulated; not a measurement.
{"formula": "YSc3(BO3)4", "space_group": "R32", "property": "lattice thermal conductivity", "of": {"temperature_K": 300}, "method": {"name": "harmonic phonons by finite displacements in r²SCAN", "program": "Our DFT code for the forces and phonopy 4.13 for the interpolation, with our own scripts for the force constants and sums", "known_error": "In our tests of r²SCAN, 11 of 136 crystals with a measured structure had an imaginary mode, and in 7 crystals whose lowest mode was at 20i to 73i cm⁻¹, VASP's lay within 9 cm⁻¹ of it."}, "notes": ["Wavevectors q are in the reciprocal axes of the conventional cell. After ≡ comes the shortest equivalent one.", "The remaining notes are on the crystal's structure and ground state.", "The gap in r²SCAN is typically 20 to 30% too narrow, by our tests."], "values": {"conductivity_W_per_m_K": null}, "structure": {"cell": {"a": 9.745, "c": 7.873}, "sites": [["Y", "3a", 0, 0, 0], ["Sc", "9d", 0.5451, 0, 0], ["B", "3b", 0, 0, 0.5], ["B", "9e", 0.4544, 0, 0.5], ["O", "9e", 0.5948, 0, 0.5], ["O", "9e", 0.8593, 0, 0.5], ["O", "18f", 0.0166, 0.2054, 0.1755]], "relaxed_in": "r²SCAN", "starting_structure": "a calculated one from the Alexandria database"}, "ground_state": {"method": "r²SCAN", "program": "our DFT code", "energy_above_hull_meV_per_atom": 18, "magnetic_order": "none"}, "notes_on_the_results": {"notes": ["No conductivity was calculated, since the Boltzmann equation needs every phonon to be real.", "There are imaginary modes at 1 of the 4 wavevectors that were calculated. The lowest calculated mode is 42i cm⁻¹ at q = (0, 1/2, 1) ≡ (1/2, 1/2, 0). It has 81% of its kinetic energy on O and 13% on Sc. O moves furthest. So the crystal would distort at 0 K, unless zero-point motion prevents it. Heat can make such a structure stable, which harmonic phonons can't show. The interpolation between the waves goes down to 62i cm⁻¹, which may be its own error."]}, "run_times": {"this_property": ["Our DFT code, r²SCAN single point, 27 runs (20 atoms, 4×4×4 k-mesh): 22 to 43 s each on 4 vCPUs (Intel Xeon), summing to 16 min.", "Our DFT code, r²SCAN single point, 75 runs (40 atoms, 32 k-points): 11 to 33 s each on 16 vCPUs, summing to 25 min.", "Our DFT code, r²SCAN DFPT permittivity and Born charges with their ground state (20 atoms, 54 k-points, further k-points of its own for the field's response): 11 s on 16 vCPUs (Intel Xeon).", "phonopy, phonon spectrum and thermal properties from given force constants (20 atoms): 4 s on 4 vCPUs (AMD EPYC).", "phonopy, phonon density of states from given force constants (20 atoms): 2 s on 4 vCPUs (AMD EPYC).", "Together these used 7.7 vCPU-hours."]}}